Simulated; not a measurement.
{"formula": "BaCu2In5", "space_group": "Immm", "property": "orbital make-up of the electronic states", "method": {"name": "r²SCAN, with Löwdin's projections of the states", "program": "our DFT code", "known_error": "In our tests on 61 crystals, our DFT code and VASP agreed within 0.05 eV on a centre and 1 point on a share nine times in ten, but another choice of orbitals often changes a share by 10 to 60% of itself, and typically moves a centre by 0.1 eV, or by 0.3 for an early metal's d and 0.7 for a metal's p."}, "notes": ["Our DFT code projects the states on free atoms' orbitals, made orthogonal by Löwdin's method, and our own script averages over energy, so counts and shares are approximate.", "A shell's centre is the mean energy of the middle 80% of its filled states, over all its element's atoms, and its marks are the means around their 10% and 90% points. Its count includes its share of the bonds, so a formally empty shell has one too.", "Energies are from the Fermi level, and states are counted down to −12 eV, or −17 for Ba 5p, In 5s and In 5p. A shell may have gaps between its marks, so its centre is a mean and needn't be a level. Weight in a distant band can pull a mark far out, and the centre too.", "Densities of states are of both spins, and are converged to about 5%, except beside narrow peaks and in dips. Those at the Fermi level are averaged over about 0.1 eV, so beside a steep edge they take in its tail.", "The rest of the states lies in shells that aren't named, such as most elements' outer s, or in no orbital, as between the atoms. Most metals' empty p shells aren't projected on, so their neighbours' counts and shares take in part of that weight.", "The empty d shell of Ba is projected on for the shares, and not for the counts.", "The d shell of Ba is wide enough to take in part of the neighbours' states, so its weight at the Fermi level can be too high.", "These states are calculated without spin–orbit coupling, which would split Ba 5p and In 5p."], "values": {"filled_shells": {"Ba 5p": {"electrons_per_atom": 6.0, "centre_eV": -13.96, "lower_mark_eV": -14.1, "upper_mark_eV": -13.5}, "Cu 3d": {"electrons_per_atom": 9.7, "centre_eV": -3.38, "lower_mark_eV": -4.0, "upper_mark_eV": -2.7}, "In 5s": {"electrons_per_atom": 1.2, "centre_eV": -5.52, "lower_mark_eV": -8.8, "upper_mark_eV": -1.6}, "In 5p": {"electrons_per_atom": 2.3, "centre_eV": -3.19, "lower_mark_eV": -7.7, "upper_mark_eV": -0.7}}, "states_at_the_fermi_level_per_eV_per_atom": 0.32, "mean_states_per_eV_per_atom_in_ranges_from_the_fermi_level": {"−1.5 to 0 eV": 0.39, "−0.3 to 0 eV": 0.33, "0 to 0.3 eV": 0.32, "0 to 1.5 eV": 0.33}, "shares_at_the_fermi_level_percent": {"In 5p": 55, "In 5s": 16, "Ba 5d": 15, "Cu 3d": 7, "the rest": 7}, "states_at_the_fermi_level_per_eV_per_atom_of_its_element": {"Ba 5d": 0.39, "Cu 3d": 0.09, "In 5s": 0.085, "In 5p": 0.28}}, "structure": {"cell": {"a": 4.473, "b": 7.797, "c": 10.886}, "sites": [["Ba", "2a", 0, 0, 0], ["Cu", "4j", 0.5, 0, 0.2615], ["In", "2d", 0.5, 0, 0.5], ["In", "8l", 0, 0.1941, 0.3448]], "relaxed_in": "r²SCAN", "starting_structure": "a calculated one from the Alexandria database"}, "ground_state": {"method": "r²SCAN", "program": "our DFT code", "energy_above_hull_meV_per_atom": 38, "magnetic_order": "none"}, "notes_on_the_results": {"notes": ["Within 1.5 eV of the Fermi level the density of states, per eV and atom and averaged over about 0.1 eV, is highest (0.55) at −1.45 eV. Within 1.5 eV of the Fermi level it is lowest (0.26) at +0.55 eV.", "The remaining notes are on the crystal's structure and ground state.", "The crystal's relaxation began in space group C2/m with 8 atoms in the primitive cell, and ended within 0.03 Å of the higher symmetry of space group Immm."]}, "run_times": {"this_property": ["Our DFT code, r²SCAN single point with density of states, 2 runs (8 atoms, 324 k-points, 1,936-point k-mesh for the density of states): 39 to 40 s each on 16 vCPUs (AMD EPYC).", "Of these, the runs added for the analysis of the shells (methods run: r²SCAN) used 10 vCPU-minutes.", "Of these, the runs added for the analysis of the Fermi level (methods run: r²SCAN) used 11 vCPU-minutes.", "A calculation may also rest on runs that weren't added for it."]}}